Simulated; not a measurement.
{"formula": "CaAl3", "space_group": "R-3m", "property": "plasma frequency and Fermi velocity", "method": {"name": "r²SCAN", "program": "The DFT code and BoltzTraP2 26.3.1", "known_error": "In our tests on 28 metals, its plasma frequencies missed the measured ones by 13% in the median and were mostly too high, most of all in the magnets Fe and FeSn, at 1.7 and 2.6 times the measured."}, "notes": ["BoltzTraP2 interpolated the bands from 1794 irreducible k-points. The sums over the Fermi surface are at 300 K, without spin–orbit coupling. The plasma frequency is Drude's, unscreened. All electrons are taken to have one mean free path λ, which isn't calculated. Correlations that make electrons heavier are left out."], "structure": {"cell": {"a": 5.633, "c": 26.619}, "sites": [["Ca", "3a", 0, 0, 0], ["Ca", "6c", 0, 0, 0.1423], ["Al", "3b", 0, 0, 0.5], ["Al", "6c", 0, 0, 0.3352], ["Al", "18h", 0.1637, 0.8363, 0.2511]], "relaxed_in": "r²SCAN", "starting_structure": "a calculated one from the Alexandria database"}, "values": {"plasma_frequency_eV": 4.28, "rms_fermi_velocity_1e5_m_per_s": 5.74, "resistivity_times_mean_free_path_1e-16_ohm_m2": 16.6, "lowest_plasma_frequency_eV": 4.2, "highest_plasma_frequency_eV": 4.32, "resistivity_times_mean_free_path_along_best_axis_1e-16_ohm_m2": 16.5, "resistivity_times_mean_free_path_along_worst_axis_1e-16_ohm_m2": 16.8}, "ground_state": {"method": "r²SCAN", "program": "dft", "energy_above_hull_meV_per_atom": 8, "magnetic_order": "none"}, "notes_on_the_results": {"notes": ["The plasma frequency is 4.32 eV in the ab plane and 4.20 along c, with a root mean square of 4.28. On their own k-mesh, these sums have 0.43 states per eV and atom at the Fermi level.", "The resistivity times λ is 16.5 × 10⁻¹⁶ Ω m² in the ab plane and 16.8 along c, with a harmonic mean of 16.6."]}, "run_times": {"this_property": ["r²SCAN single point with band energies (12 atoms, 196 k-points, bands at 40 k-points): 12 s on 4 vCPUs (AMD EPYC).", "r²SCAN single point with band energies, 8 runs (12 atoms, 196 k-points): from 7 s (bands at 98 k-points) to 32 s (bands at 1,794 k-points) on 16 vCPUs (AMD EPYC), summing to 1.8 min.", "BoltzTraP2, band interpolation and Boltzmann transport, 5 runs (12 atoms, 7 bands): from 4 s (98 irreducible k-points) to 20 s (1,794 irreducible k-points) on 4 vCPUs (AMD EPYC), summing to 43 s.", "Together these used 32 vCPU-minutes."]}}